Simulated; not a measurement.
{"formula": "Ba3SrOs2O9", "space_group": "P-3m1", "property": "relaxed structure and formation energy", "method": {"name": "r²SCAN", "program": "dft", "known_error": "On oxides and halides in our tests, it missed measured formation enthalpies by 0.07 eV per atom and volumes by 1% on average. Its competing phases and elements may have used any of our builds. Put on one zero, their energies agreed within 0.13 meV per atom in nine of ten, but about one magnetic run in fifty ended in another state."}, "notes": ["A learned potential took the relaxation's first steps, and DFT finished it. No distortion of lower symmetry was looked for, except any that an order of spins or orbitals brings, so the crystal may be unstable against one.", "The values with spin–orbit coupling rest on a further run, with no atom moved and the spins started along c. All the others leave it out.", "The hull is built from a list of measured and predicted phases of these elements, in the same method. Most of those were relaxed by a learned potential and then loosely by DFT, which in a few left the potential's cell as it was.", "In our tests the cohesive energies of 22 transition metals missed by 0.4 eV per atom on average, and a compound carries its elements' errors in proportion.", "A label such as Ba1 counts that element's sites, in the structure's order.", "The formation energy is relative to bcc Ba, fcc Sr (ferromagnetic in r²SCAN, unlike the real metal; the moments lower that metal by about 8 meV per Sr atom), hcp Os and O₂ molecules.", "Our list of phases has no other structure of this formula, so none was compared.", "With spin–orbit coupling a gap in r²SCAN is usually too narrow, so it needn't be nearer the real one than the gap without.", "The magnetic orders were compared without spin–orbit coupling, which is strong on Os, and can change which is lowest.", "r²SCAN can choose the wrong magnetic order, or give one to a crystal that really has none."], "caution": "Some of these results are doubtful; see the notes after them.", "values": {"formation_energy_eV_per_atom": -2.337, "energy_above_hull_meV_per_atom": 0, "cohesive_energy_eV_per_atom": 5.65, "band_gap_eV": 1.17, "gap_is_direct": false, "least_direct_gap_eV": 1.24, "density_g_per_cm3": 7.68, "volume_Å3_per_atom": 14.76, "magnetic_order": "antiferromagnetic", "kind_of_order_is_decided_in_this_method": true, "net_moment_μB_per_formula_unit": 0.0, "formation_energy_with_spin_orbit_eV_per_atom": -2.338, "band_gap_with_spin_orbit_eV": 1.04, "dimensions_of_bonding": 3, "is_polar": false, "nearest_neighbours_Å": {"Os–O": 1.9, "Sr–O": 2.35, "Ba–O": 2.9}, "neighbours": {"Ba1": "12 O (6 at 2.90 and 6 at 2.95 Å) [BaO₁₂ cuboctahedron]", "Ba2": "12 O (3 at 2.93, 6 at 2.96 and 3 at 3.15 Å) [BaO₁₂ cuboctahedron]", "Sr": "6 O at 2.35 Å [SrO₆ octahedron, angles 86 to 94°]", "Os": "6 O (3 at 1.90 and 3 at 2.04 Å) [OsO₆ octahedron]", "O1": "2 Os at 2.04 Å (180° apart) and 4 Ba (2 at 2.93 and 2 at 2.95 Å)", "O2": "1 Os at 1.90 Å, 1 Sr at 2.35 Å and 4 Ba (1 at 2.90, 2 at 2.96 and 1 at 3.15 Å)"}, "shortest_distances_of_other_pairs_Å": {"Ba–Os": 3.51, "Ba–Sr": 3.64}, "lowest_mixture_of_other_formulas": [{"formula": "Ba2SrOsO6", "space_group": "I4/m", "share_of_atoms": 0.667, "formation_energy_eV_per_atom": -2.449, "structure_is_from": "OQMD"}, {"formula": "Ba2OsO5", "space_group": "Pnma", "share_of_atoms": 0.2, "formation_energy_eV_per_atom": -2.258, "structure_is_by_analogy": true}, {"formula": "Ba2Os3O9", "space_group": "I23", "share_of_atoms": 0.117, "formation_energy_eV_per_atom": -1.839, "structure_is_by_analogy": true}, {"formula": "Os", "share_of_atoms": 0.017}], "energy_above_that_mixture_meV_per_atom": -38}, "structure": {"cell": {"a": 5.896, "c": 7.352}, "sites": [["Ba", "1a", 0, 0, 0], ["Ba", "2d", "1/3", "2/3", 0.3246], ["Sr", "1b", 0, 0, 0.5], ["Os", "2d", "1/3", "2/3", 0.847], ["O", "3e", 0.5, 0, 0], ["O", "6i", 0.1818, 0.8182, 0.697]], "relaxed_in": "r²SCAN", "before_relaxation": {"source": "a guess, made by putting other elements into another crystal's structure, and relaxing or resizing it with learned potentials", "space_group": "P-3m1", "cell": {"a": 5.879, "c": 7.298}, "sites": [["Ba", "1a", 0, 0, 0], ["Ba", "2d", "1/3", "2/3", 0.334], ["Sr", "1b", 0, 0, 0.5], ["Os", "2d", "1/3", "2/3", 0.8553], ["O", "3e", 0.5, 0, 0], ["O", "6i", 0.1825, 0.8175, 0.6988]]}}, "notes_on_the_results": {"notes": ["Through its 12 O, Ba1 shares faces with 6 Ba, 2 Sr and 6 Os, and corners with 12 Ba. Through its 12 O, Ba2 shares faces with 6 Ba, 3 Sr and 5 Os, and corners with 12 Ba. Through its 6 O, Sr shares faces with 8 Ba, and corners with 6 Os. Through its 6 O, Os shares faces with 8 Ba, and corners with 3 Sr and 3 Os (Os–O–Os 180°).", "The relaxed crystal is itself among the listed phases, one built by analogy with a form of Ba₃SrTa₂O₉.", "The band gap is indirect, from L to M. The least direct gap lies at M.", "Without a U, the gap in r²SCAN of a compound with moments on an open d shell can be several times too narrow."]}, "run_times": {"relaxation_and_ground_state": ["The learned potential PET-MAD, first guess at the structure, which DFT may not use (15 atoms): 14 s on 4 vCPUs (AMD EPYC).", "r²SCAN single point, 5 runs (15 atoms): from 12 s (100 k-points, light settings) to 17 s (144 k-points, spin-polarised, light settings) on 4 vCPUs, summing to 68 s.", "r²SCAN single point, 9 runs (spin-polarised): from 5 s (30 atoms, 50 k-points, light settings) to 22 s (30 atoms, 72 k-points, light settings) on 16 vCPUs, summing to 76 s.", "r²SCAN relaxation, 4 runs: from 5 s (15 atoms, 100 k-points, 7 steps) to 33 s (15 atoms, 240 k-points, spin-polarised, 7 steps) on 16 vCPUs, summing to 54 s.", "r²SCAN single point with band energies, 2 runs (15 atoms, 240 k-points, spin-polarised): 9 s (bands at 39 k-points) and 10 s (bands at 13 k-points) on 16 vCPUs (AMD EPYC).", "r²SCAN single point with band energies (15 atoms, 36 k-points, bands at 9 k-points, spin-polarised): 21 s on 4 vCPUs (Intel Xeon).", "r²SCAN+SOC single point with band energies, 2 runs (15 atoms, 36 k-points): 7 s (bands at 9 k-points) and 26 s (with a search for the band edges over many further k-points) on 16 vCPUs.", "Together these used 55 vCPU-minutes."]}}